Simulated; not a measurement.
{"formula": "Hf2RhIrAs2", "space_group": "Pm", "property": "point defect", "of": {"defect": "Hf vacancy", "site": ["Hf", "1a", 0, 0, 0]}, "method": {"name": "HSE06 supercell at one k-point, with the atoms held where r²SCAN left them after a search in PBEsol, and corrected for its size", "program": "VASP 6.6.1, with our DFT code for the band gap and the permittivities, our DFT code for the step to the valence-band top, and pydefect 0.10.1 for the correction", "known_error": "This sort of defect wasn't checked systematically, but donors' levels deeper than 0.1 eV were 0.3 eV from measured ones on average, and anion vacancies' 0.5 eV. Any check of this hybrid's levels against measurement, here or in the notes, used r²SCAN's step from the supercell's highest filled level to the valence-band top. None was repeated with the hybrid's own step, which is used here. That step is calculated in our DFT code, and is taken to be the same in VASP."}, "notes": ["This method has missed carriers that trap themselves on low-spin Co in its oxides, so it may miss one on Ir and Rh here, and a level near a band edge may in truth be deeper.", "Each charge's spin was chosen at a k-point that splits degenerate levels, and in PBEsol unless another came close there, so a higher one may be the true one.", "The remaining notes are on the crystal's structure and ground state.", "The ground state's band edges weren't searched for again with spin–orbit coupling, so its gap with that may be too wide. The ground state's two gaps alone don't show whether spin–orbit coupling has inverted the bands."], "caution": "Some of these results are doubtful; see the notes after them.", "values": {"host_band_gap_eV": 0.56, "stable_charges": [1, 0, -1], "transition_levels": [{"charges": "+1/0", "above_valence_band_eV": 0.22, "below_conduction_band_eV": 0.35}, {"charges": "0/-1", "above_valence_band_eV": 0.35, "below_conduction_band_eV": 0.22}]}, "structure": {"cell": {"a": 7.436, "b": 4.293, "c": 14.236, "beta": 100.03}, "sites": [["Hf", "1a", 0, 0, 0], ["Hf", "1a", 0.2478, 0, 0.7499], ["Hf", "1a", 0.4981, 0, 0.5008], ["Hf", "1a", 0.7495, 0, 0.2484], ["Hf", "1b", 0.0023, 0.5, 0.5011], ["Hf", "1b", 0.2491, 0.5, 0.2484], ["Hf", "1b", 0.5, 0.5, 0.0011], ["Hf", "1b", 0.7522, 0.5, 0.7512], ["Rh", "1a", 0.1869, 0, 0.5631], ["Rh", "1a", 0.6876, 0, 0.0611], ["Rh", "1a", 0.9374, 0, 0.8135], ["Rh", "1b", 0.1862, 0.5, 0.0614], ["Ir", "1a", 0.4377, 0, 0.3128], ["Ir", "1b", 0.438, 0.5, 0.8132], ["Ir", "1b", 0.6882, 0.5, 0.5628], ["Ir", "1b", 0.9372, 0.5, 0.3131], ["As", "1a", 0.125, 0, 0.3754], ["As", "1a", 0.3744, 0, 0.124], ["As", "1a", 0.6254, 0, 0.8753], ["As", "1a", 0.8756, 0, 0.6258], ["As", "1b", 0.1244, 0.5, 0.8752], ["As", "1b", 0.3746, 0.5, 0.6255], ["As", "1b", 0.6249, 0.5, 0.3752], ["As", "1b", 0.8745, 0.5, 0.1241]], "relaxed_in": "r²SCAN", "starting_structure": "a calculated one from the Open Quantum Materials Database"}, "ground_state": {"method": "r²SCAN", "program": "our DFT code", "energy_above_hull_meV_per_atom": 0, "magnetic_order": "none"}, "notes_on_the_results": {"notes": ["Charges from +2 to −4 were calculated, in a supercell of 96 atoms whose images lie 11.4 Å apart. There, at one mean-value k-point, away from Γ, VASP relaxed 22 defect structures with PBEsol, and then, with r²SCAN, the best at each charge that the defect held. A relaxation stops, often at its first step in the second functional, once it is predicted to gain under 4 meV more in the first or 8 meV in the second, and that gain is counted. One that runs out of steps may have up to 50 meV left. The size correction (after Kumagai and Oba) uses a static permittivity of 20, from our DFT code's perturbation theory with r²SCAN. That functional gives this crystal a direct gap of only 0.24 eV, so the permittivity is a rough one, from a coarse k-mesh that avoids the points of high symmetry. Of three sites it is on the one that is lowest at a charge of 0, by 0.25 and 0.32 eV in PBEsol. Its other charges were started only there, and on another site its levels may differ. Of the eight sites that Hf has, only three were calculated.", "VASP then ran HSE06 on six of the defect's structures and on the perfect cell, with the atoms held. Those are the states that were stable in r²SCAN or might become so, and the hybrid hasn't tested any other charge. The valence-band top is the perfect cell's highest level, moved by HSE06's own step from its k-point to the true top, and the gap of 0.6 eV is HSE06's by our DFT code. These values leave out spin–orbit coupling, which narrows the ground state's gap by 0.08 eV. The step from the perfect cell's highest filled level to the valence-band top is 0.19 eV, by two HSE06 runs in our DFT code on r²SCAN's structures: the perfect supercell at its one k-point, and the crystal's own cell on a k-mesh. Having only one k-point shifts that level, usually downwards through the exact exchange, and counting the step from it cancels that error.", "As the Fermi level rises through the gap, the defect's charge goes from +1 to 0, then −1. (+1/0) lies 0.22 eV above the valence-band top and 0.35 eV below the conduction-band bottom. (0/−1) lies 0.35 eV above the valence-band top and 0.22 eV below the conduction-band bottom.", "Counting from the valence-band top, the study from r²SCAN's energies, in the same gap, has (+1/0) at 0.33 eV; (0/−1) at 0.47 eV.", "At a charge of 0, with two unpaired electrons and 70% of the atoms' spin on three Rh, its 4 nearest Rh (at first 2.62 Å away) move about 0.1 Å inwards, and its 6 nearest As (at first 3.03 Å away) move by under 0.05 Å on average. At a charge of −1, with three unpaired electrons and 68% of the atoms' spin on four Rh, its 4 nearest Rh (at first 2.62 Å away) move by under 0.05 Å on average, and its 6 nearest As (at first 3.03 Å away) move by under 0.05 Å on average. At a charge of +1, with one unpaired electron and 49% of the atoms' spin on one Rh, its 4 nearest Rh (at first 2.62 Å away) move about 0.15 Å inwards, and its 6 nearest As (at first 3.03 Å away) move about 0.05 Å outwards.", "In r²SCAN another spin lay about as low at a charge of 0 and −1. The hybrid wasn't run with that spin, so such a charge may be more stable than it seems here.", "The charge 0 is stable by only 0.06 eV, which is within this method's error, so it may not be stable at all.", "The remaining notes are on the crystal's structure and ground state.", "In r²SCAN, a gap as narrow as this crystal's is often half the real one, or less."]}, "run_times": {"this_property": ["Our DFT code, r²SCAN single point (24 atoms, 24 k-points): 35 s on 4 vCPUs (AMD EPYC).", "Our DFT code, HSE06 single point with band energies, 2 runs (24 atoms, 40 k-points): 13 min (bands at 5 k-points) and 13 min (bands at 2 k-points) on 32 vCPUs (AMD EPYC).", "Our DFT code, r²SCAN single point with band energies (24 atoms, 40 k-points, bands at 4 k-points): 55 s on 4 vCPUs (AMD EPYC).", "Our DFT code, r²SCAN DFPT permittivity and Born charges with their ground state (24 atoms, 18 k-points): 15 min on 16 vCPUs (AMD EPYC).", "Our DFT code, r²SCAN DFPT Γ-point phonons with their ground state (24 atoms, 18 k-points): 3.0 h on 16 vCPUs (AMD EPYC).", "pydefect, finite-size charge corrections, 30 runs: 2 to 4 s each on 4 vCPUs, summing to 80 s.", "Our DFT code, HSE06 single point of the perfect supercell for the step to the valence-band top (96 atoms, 1 k-point): 3.2 min on 16 vCPUs (Intel Xeon).", "Our DFT code, HSE06 single point with band edges for the step to the valence-band top (24 atoms, 48 k-points): 3.8 min on 16 vCPUs (Intel Xeon).", "Its runs, timed or not, include those on the perfect crystal, and the semilocal search for the defect's structures."]}}